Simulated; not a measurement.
{"formula": "Rb2Li3F5", "space_group": "Ibam", "property": "orbital make-up of the electronic states", "method": {"name": "r²SCAN, with Löwdin's projections of the states", "program": "our DFT code", "known_error": "In our tests on 61 crystals, our DFT code and VASP agreed within 0.05 eV on a centre and 1 point on a share nine times in ten, but another choice of orbitals often changes a share by 10 to 60% of itself, and typically moves a centre by 0.1 eV, or by 0.3 for an early metal's d and 0.7 for a metal's p."}, "notes": ["Our DFT code projects the states on free atoms' orbitals, made orthogonal by Löwdin's method, and our own script averages over energy, so counts and shares are approximate.", "A shell's centre is the mean energy of the middle 80% of its filled states, over all its element's atoms, and its marks are the means around their 10% and 90% points. Its count includes its share of the bonds, so a formally empty shell has one too.", "What a shell has below the lowest energy that is counted, as in the 2s bands of N, O and F, is left out, so its count can be short.", "Energies are from the valence-band top, and states are counted down to −12 eV, or −17 for Rb 4p. A shell may have gaps between its marks, so its centre is a mean and needn't be a level. Weight in a distant band can pull a mark far out, and the centre too.", "The shares of the highest filled and the lowest empty state are means over any states that are degenerate with them. Those within 0.3 eV can differ, since a flatter band nearby can outweigh that state.", "These states are calculated without spin–orbit coupling, which would split Rb 4p.", "The remaining notes are on the crystal's structure and ground state.", "The gap of a halide in r²SCAN is typically 25 to 35% too narrow, by our tests."], "caution": "Some of these results are doubtful; see the notes after them.", "structure": {"cell": {"a": 7.915, "b": 15.273, "c": 5.505}, "sites": [["Rb", "8j", 0.1726, 0.3229, 0], ["Li", "4a", 0, 0, 0.25], ["Li", "8j", 0.1537, 0.5399, 0], ["F", "4b", 0.5, 0, 0.25], ["F", "8j", 0.1557, 0.9709, 0], ["F", "8j", 0.1712, 0.6604, 0]], "relaxed_in": "r²SCAN", "starting_structure": "a calculated one from the Alexandria database"}, "values": {"filled_shells": {"Rb 4p": {"electrons_per_atom": 6.0, "centre_eV": -7.26, "lower_mark_eV": -7.5, "upper_mark_eV": -7.0}, "F 2p": {"electrons_per_atom": 5.9, "centre_eV": -0.76, "lower_mark_eV": -1.7, "upper_mark_eV": -0.2}}, "shares_within_0.3_eV_of_the_valence_band_top_percent": {"F 2p": 97, "the rest": 3}, "shares_within_0.3_eV_of_the_conduction_band_bottom_percent": {"F 2p": 2, "the rest": 98}, "shares_of_the_highest_filled_state_percent": {"F 2p": 95, "the rest": 5}, "shares_of_the_lowest_empty_state_percent": {"F 2p": 1, "the rest": 99}}, "ground_state": {"method": "r²SCAN", "program": "our DFT code", "energy_above_hull_meV_per_atom": 64, "magnetic_order": "none"}, "notes_on_the_results": {"notes": ["The highest energy at which Rb 4p holds most of the states is −6.96 eV, and the next band begins 4.50 eV above that.", "The rest of the states lies in shells that aren't named, such as most elements' outer s, or in no orbital, as between the atoms. At the conduction-band bottom it is so large that the named shells are a poor description. Most metals' empty p shells aren't projected on, so their neighbours' counts and shares take in part of that weight."]}, "run_times": {"this_property": ["Our DFT code, r²SCAN single point with density of states (20 atoms, 5×5×5 k-mesh, 11×11×11 k-mesh for the density of states): 68 s on 16 vCPUs (Intel Xeon)."]}}